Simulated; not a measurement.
{"formula": "Ir4CuAl5", "space_group": "P4/mmm", "property": "electric field gradients and quadrupole couplings", "method": {"name": "r²SCAN", "program": "dft", "known_error": "These runs use's own PAW data, which differ from the ground state's."}, "notes": ["The gradients are for atoms at rest. Vzz is the tensor's principal value of largest size. A coupling is the size of eQVzz/h, for the isotope's tabulated quadrupole moment Q (Stone, IAEA, INDC(NDS)-0833, 2021). A site's number counts its element's sites in the structure's order.", "Spin–orbit coupling is left out, which can move the gradients at and beside Ir. In our tests it moved some heavy elements' by next to nothing, and Bi's in Bi₂Se₃ by over half."], "caution": "Some of these results are doubtful; see the notes after them.", "structure": {"cell": {"a": 2.975, "c": 15.039}, "sites": [["Ir", "2g", 0, 0, 0.1974], ["Ir", "2g", 0, 0, 0.3997], ["Cu", "1a", 0, 0, 0], ["Al", "1d", 0.5, 0.5, 0.5], ["Al", "2h", 0.5, 0.5, 0.097], ["Al", "2h", 0.5, 0.5, 0.2983]], "relaxed_in": "r²SCAN", "starting_structure": "a calculated one from the Alexandria database"}, "values": {"sites": {"Ir1": {"Vzz_1e21_V_per_m2": 3.54, "asymmetry": 0.0, "Vzz_axis": "along c", "isotope": "191Ir", "quadrupole_coupling_size_MHz": 69.8, "highest_NQR_line_MHz": 34.9}, "Ir2": {"Vzz_1e21_V_per_m2": 3.88, "asymmetry": 0.0, "Vzz_axis": "along c", "isotope": "191Ir", "quadrupole_coupling_size_MHz": 76.6, "highest_NQR_line_MHz": 38.3}, "Cu": {"Vzz_1e21_V_per_m2": -1.48, "asymmetry": 0.0, "isotope": "63Cu", "quadrupole_coupling_size_MHz": 7.9, "highest_NQR_line_MHz": 3.95}, "Al1": {"Vzz_1e21_V_per_m2": -0.03}, "Al2": {"Vzz_1e21_V_per_m2": -0.44, "asymmetry": 0.0, "isotope": "27Al", "quadrupole_coupling_size_MHz": 1.56, "highest_NQR_line_MHz": 0.469}, "Al3": {"Vzz_1e21_V_per_m2": -0.07, "asymmetry": 0.0, "isotope": "27Al", "quadrupole_coupling_size_MHz": 0.257, "highest_NQR_line_MHz": 0.077}}}, "ground_state": {"method": "r²SCAN", "program": "dft", "energy_above_hull_meV_per_atom": 29, "magnetic_order": "none"}, "notes_on_the_results": {"notes": ["By Löwdin's projections in the DFT code, Ir1's d orbitals hold 8.22 electrons, and dxy + dx²−y² − (dxz + dyz)/2 − dz² is −0.06, with z along the axis of Vzz; Ir2's d orbitals hold 8.20 electrons, and dxy + dx²−y² − (dxz + dyz)/2 − dz² is −0.02, with z along the axis of Vzz. These counts move charge from anions to cations, so they compare only between sites with like neighbours, and to about 0.03 electron. A positive imbalance makes Vzz more positive, but uneven p orbitals, which aren't counted, often outweigh it.", "The gradient at Ir1 and Ir2 is less sure than the known error says.", "At Cu, Al1, Al2 and Al3, a coarser mesh of k-points may change the gradient by up to a quarter, or by 0.04 × 10²¹ V/m² where it is small.", "At Al1 the asymmetry comes out as 0.00, and 27Al's coupling and highest NQR line as 0.113 and 0.034 MHz. Only Vzz is given as a value, and it shows only that the gradient is near zero, since in a metal so small a one may be mostly the k-mesh's noise."]}, "run_times": {"this_property": ["r²SCAN single point with electric field gradients (10 atoms, 3,136 k-points): 90 s on 4 vCPUs (Intel Xeon).", "r²SCAN single point with electric field gradients on a coarser k-mesh as a check (10 atoms, 1,350 k-points): 45 s on 4 vCPUs (Intel Xeon).", "r²SCAN single point (10 atoms, 676 k-points): 34 s on 4 vCPUs (AMD EPYC).", "Together these used 11 vCPU-minutes."]}}